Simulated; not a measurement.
{"formula": "Ba2Sr3LaTe6", "space_group": "C2/m", "property": "relaxed structure and formation energy", "method": {"name": "r²SCAN+rVV10", "program": "dft"}, "notes": ["A learned potential took the relaxation's first steps, and DFT finished it. No distortion of lower symmetry was looked for, except any that an order of spins or orbitals brings, so the crystal may be unstable against one.", "The values with spin–orbit coupling rest on a further run, with no atom moved. All the others leave it out.", "The hull is built from a list of measured and predicted phases of these elements, in the same method. Most of those were relaxed by a learned potential and then loosely by DFT, which in a few left the potential's cell as it was.", "The states at the Fermi level are averaged over about 0.1 eV.", "A label such as Sr1 counts that element's sites, in the structure's order.", "Our list of phases has no other structure of this formula, so none was compared."], "structure": {"cell": {"a": 20.732, "b": 4.74, "c": 9.562, "beta": 103.12}, "sites": [["Ba", "4i", 0.3339, 0, 0.1657], ["Sr", "2a", 0, 0, 0], ["Sr", "4i", 0.3319, 0, 0.6653], ["La", "2c", 0, 0, 0.5], ["Te", "4i", 0.1632, 0, 0.5727], ["Te", "4i", 0.1632, 0, 0.0927], ["Te", "4i", 0.4964, 0, 0.7408]], "relaxed_in": "r²SCAN+rVV10", "before_relaxation": {"source": "a calculated one from the Alexandria database", "space_group": "C2/m", "cell": {"a": 20.861, "b": 4.771, "c": 9.628, "beta": 103.12}, "sites": [["Ba", "4i", 0.3341, 0, 0.1662], ["Sr", "2a", 0, 0, 0], ["Sr", "4i", 0.3317, 0, 0.6654], ["La", "2c", 0, 0, 0.5], ["Te", "4i", 0.162, 0, 0.5714], ["Te", "4i", 0.163, 0, 0.0928], ["Te", "4i", 0.4961, 0, 0.7378]]}}, "values": {"formation_energy_eV_per_atom": -1.998, "energy_above_hull_meV_per_atom": 34, "cohesive_energy_eV_per_atom": 4.46, "band_gap_eV": 0.0, "states_at_fermi_level_per_eV_per_atom": 0.26, "unenhanced_sommerfeld_coefficient_mJ_per_K2_per_mol_of_atoms": 0.61, "density_g_per_cm3": 5.23, "volume_Å3_per_atom": 38.13, "magnetic_order": "none", "formation_energy_with_spin_orbit_eV_per_atom": -1.991, "band_gap_with_spin_orbit_eV": 0.0, "states_at_fermi_level_with_spin_orbit_per_eV_per_atom": 0.26, "dimensions_of_bonding": 3, "is_polar": false, "nearest_neighbours_Å": {"La–Te": 3.3, "Sr–Te": 3.3, "Ba–Te": 3.43}, "neighbours": {"Ba": "6 Te (3 at 3.43, 2 at 3.44 and 1 at 3.45 Å) [BaTe₆ octahedron]", "Sr1": "6 Te (2 at 3.30 and 4 at 3.42 Å) [SrTe₆ octahedron]", "Sr2": "6 Te (4 at 3.30, 1 at 3.32 and 1 at 3.41 Å) [SrTe₆ octahedron]", "La": "6 Te (2 at 3.30 and 4 at 3.32 Å) [LaTe₆ octahedron]", "Te1": "1 La at 3.30 Å, 3 Sr (2 at 3.30 and 1 at 3.41 Å) and 2 Ba at 3.44 Å", "Te2": "3 Sr at 3.30 Å and 3 Ba (2 at 3.43 and 1 at 3.45 Å)", "Te3": "2 La at 3.32 Å, 3 Sr (1 at 3.32 and 2 at 3.42 Å) and 1 Ba at 3.43 Å"}, "lowest_mixture_of_other_formulas": [{"formula": "SrTe", "space_group": "Fm-3m", "share_of_atoms": 0.5, "formation_energy_eV_per_atom": -2.04, "structure_is_from": "the Materials Project"}, {"formula": "BaTe", "space_group": "Fm-3m", "share_of_atoms": 0.333, "formation_energy_eV_per_atom": -2.114, "structure_is_from": "the Materials Project"}, {"formula": "LaTe", "space_group": "Fm-3m", "share_of_atoms": 0.167, "formation_energy_eV_per_atom": -1.842, "structure_is_from": "the Materials Project"}], "energy_above_that_mixture_meV_per_atom": 34}, "notes_on_the_results": {"notes": ["Through its 6 Te, Ba shares edges with 4 Ba, 6 Sr and 2 La, and corners with 6 Sr. Through its 6 Te, Sr1 shares edges with 4 Ba, 6 Sr and 2 La, and corners with 2 Ba and 4 La. Through its 6 Te, Sr2 shares edges with 4 Ba, 6 Sr and 2 La, and corners with 5 Ba and 1 La. Through its 6 Te, La shares edges with 4 Ba, 6 Sr and 2 La, and corners with 6 Sr.", "The formation energy is relative to bcc Ba, fcc Sr (ferromagnetic in r²SCAN+rVV10, unlike the real metal; the moments lower that metal by about 8 meV per Sr atom), double hcp La and trigonal Te.", "No lower state came from starting with parallel spins.", "Its Fermi level lies about 0.6 eV above a gap of about 1.7 eV, with 1 electron between them for every 12 atoms."], "on_the_method": {"known_error": "On compounds with a large volume per atom in our tests, it missed measured formation enthalpies by 0.06 eV per atom and volumes by 1.7% on average. Its competing phases and elements may have used any of our builds. Put on one zero, their energies agreed within 0.13 meV per atom in nine of ten, but about one magnetic run in fifty ended in another state."}}, "run_times": {"relaxation_and_ground_state": ["The learned potential PET-MAD, first guess at the structure, which DFT may not use (12 atoms): 10 s on 4 vCPUs (AMD EPYC).", "r²SCAN+rVV10 single point (12 atoms, 25 k-points, spin-polarised): 29 s on 4 vCPUs (AMD EPYC).", "r²SCAN+rVV10 single point, 3 runs (12 atoms, 80 k-points, light settings): from 10 s to 13 s (spin-polarised) on 16 vCPUs (AMD EPYC), summing to 36 s.", "r²SCAN+rVV10 relaxation, 2 runs (12 atoms): 24 s (240 k-points, 2 steps) and 29 s (96 k-points, 5 steps) on 16 vCPUs (AMD EPYC).", "r²SCAN+rVV10 single point with band energies (12 atoms, 108 k-points, bands at 168 k-points): 22 s on 16 vCPUs (AMD EPYC).", "r²SCAN+rVV10 single point with density of states (12 atoms, 36 k-points, 288-point k-mesh for the density of states): 15 s on 16 vCPUs (AMD EPYC).", "r²SCAN+rVV10+SOC single point with density of states (12 atoms, 36 k-points, 288-point k-mesh for the density of states): 68 s on 16 vCPUs (AMD EPYC).", "Together these used 54 vCPU-minutes."]}}